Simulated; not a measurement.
{"formula": "Sn2SeS", "space_group": "P2_1/m", "property": "spin–orbit splittings at the band edges", "method": {"name": "r²SCAN with spin–orbit coupling", "program": "dft", "known_error": "In our tests on 11 semiconductors with no atom heavier than tellurium, r²SCAN's split-off energies were typically 5% under the measured ones (in Carrier and Wei, arXiv:cond-mat/0403409), while its gaps are usually too narrow, and its spin splittings have had only one test against measurement (Sakano et al., arXiv:1205.3005)."}, "notes": ["The bands, and so the gap, were made self-consistent with spin–orbit coupling, with no atom moved.", "The crystal has an inversion, which with time reversal keeps every level twofold, so no band's spins are split.", "Coordinates of k are in the reciprocal axes of the conventional cell."], "caution": "The crystal's structure or ground state is in some doubt; see the notes after the results.", "structure": {"cell": {"a": 4.536, "b": 4.039, "c": 11.308, "beta": 90.18}, "sites": [["Sn", "2e", 0.1095, 0.25, 0.3748], ["Sn", "2e", 0.3598, 0.25, 0.8895], ["Se", "2e", 0.4822, 0.25, 0.6506], ["S", "2e", 0.011, 0.25, 0.1445]], "relaxed_in": "r²SCAN+rVV10", "starting_structure": "a calculated one from the Open Quantum Materials Database"}, "values": {"r²SCAN_gap_without_the_coupling_eV": 0.81, "r²SCAN_gap_with_the_coupling_eV": 0.79, "valence_top_at": "zone-boundary point k = (0.5, 0, −0.5)", "conduction_bottom_at": "near k = (0, 0.33, 0)", "valence_spin_splitting_meV": 0, "valence_spin_splitting_coefficient_α_eV_Å": 0, "conduction_spin_splitting_meV": 0, "conduction_spin_splitting_coefficient_α_eV_Å": 0}, "ground_state": {"method": "r²SCAN+rVV10", "program": "dft", "energy_above_hull_meV_per_atom": 4, "magnetic_order": "none"}, "notes_on_the_results": {"notes": ["Without the coupling, neither edge is a threefold level that lies clear of the other bands, so no split-off energy is given.", "The remaining notes are on the crystal's structure and ground state.", "At its size, the gap in r²SCAN+rVV10 is typically 20 to 40% too narrow, by our tests, and can be under half the real one."]}, "run_times": {"this_property": ["r²SCAN single point, 2 runs (8 atoms): 9 s (50 k-points) and 15 s (192 k-points) on 4 vCPUs (AMD EPYC).", "r²SCAN single point with band energies (8 atoms, 100 k-points, bands at 192 k-points): 11 s on 16 vCPUs (AMD EPYC).", "r²SCAN single point with band energies (8 atoms, 100 k-points, bands at 35 k-points): 15 s on 4 vCPUs (AMD EPYC).", "r²SCAN+SOC single point with band energies (8 atoms, 72 k-points, with a search for the band edges over many further k-points): 23 s on 16 vCPUs (AMD EPYC).", "Together these used 12 vCPU-minutes."]}}